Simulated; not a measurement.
{"formula": "Hf3TiC2Sb2", "space_group": "P3m1", "property": "plasma frequency and Fermi velocity", "method": {"name": "r²SCAN", "program": "The DFT code and BoltzTraP2 26.3.1", "known_error": "In our tests on 28 metals, its plasma frequencies missed the measured ones by 13% in the median and were mostly too high, most of all in the magnets Fe and FeSn, at 1.7 and 2.6 times the measured."}, "notes": ["BoltzTraP2 interpolated the bands from 3626 irreducible k-points. The sums over the Fermi surface are at 300 K, without spin–orbit coupling. The plasma frequency is Drude's, unscreened. All electrons are taken to have one mean free path λ, which isn't calculated. Correlations that make electrons heavier are left out."], "structure": {"cell": {"a": 3.379, "c": 13.543}, "sites": [["Hf", "1a", 0, 0, 0], ["Hf", "1a", 0, 0, 0.3339], ["Hf", "1b", "1/3", "2/3", 0.5118], ["Ti", "1b", "1/3", "2/3", 0.8334], ["C", "1c", "2/3", "1/3", 0.4228], ["C", "1c", "2/3", "1/3", 0.9124], ["Sb", "1a", 0, 0, 0.6789], ["Sb", "1b", "1/3", "2/3", 0.1672]], "relaxed_in": "r²SCAN", "starting_structure": "a calculated one from the Open Quantum Materials Database"}, "values": {"plasma_frequency_eV": 4.81, "rms_fermi_velocity_1e5_m_per_s": 5.52, "resistivity_times_mean_free_path_1e-16_ohm_m2": 12.2, "lowest_plasma_frequency_eV": 3.61, "highest_plasma_frequency_eV": 5.32, "resistivity_times_mean_free_path_along_best_axis_1e-16_ohm_m2": 10.0, "resistivity_times_mean_free_path_along_worst_axis_1e-16_ohm_m2": 22.0}, "ground_state": {"method": "r²SCAN", "program": "dft", "energy_above_hull_meV_per_atom": 36, "magnetic_order": "none"}, "notes_on_the_results": {"notes": ["The plasma frequency is 5.32 eV in the ab plane and 3.61 along c, with a root mean square of 4.81. On their own k-mesh, these sums have 0.49 states per eV and atom at the Fermi level.", "The resistivity times λ is 10.0 × 10⁻¹⁶ Ω m² in the ab plane and 22.0 along c, with a harmonic mean of 12.2."]}, "run_times": {"this_property": ["r²SCAN single point with band energies (8 atoms, 432 k-points, bands at 88 k-points): 27 s on 4 vCPUs (AMD EPYC).", "r²SCAN single point with band energies, 9 runs (8 atoms, 432 k-points): from 12 s (bands at 180 k-points) to 47 s (bands at 1,813 k-points) on 16 vCPUs (AMD EPYC), summing to 3.7 min.", "BoltzTraP2, band interpolation and Boltzmann transport, 4 runs (8 atoms, 7 bands): from 7 s (180 irreducible k-points) to 16 s (1,320 irreducible k-points) on 4 vCPUs (Intel Xeon), summing to 38 s.", "BoltzTraP2, band interpolation and Boltzmann transport (8 atoms, 7 bands, 3,626 irreducible k-points): 71 s on 32 vCPUs (AMD EPYC).", "Together these used 1.7 vCPU-hours."]}}